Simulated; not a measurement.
{"formula": "ZnCO3", "space_group": "R-3c", "property": "a first look at the mean thermal expansion and, from orthorhombic up, each axis's", "method": {"name": "quasi-harmonic phonons in a learned potential, starting from the crystal as relaxed in r²SCAN", "program": "the learned potential PET-OMAD", "settings": {"potential": "PET-OMAD"}, "run_in": "PET-OMAD", "by_quantity": ["bulk modulus: PET-OMAD, Reuss's bound at 300 K, on a structure that the potential relaxed and DFT didn't", "Grüneisen parameter: PET-OMAD, quasi-harmonic to first order, on a structure that the potential relaxed and DFT didn't, at 300 K", "heat capacity: PET-OMAD, quasi-harmonic to first order, at constant pressure, on a structure that the potential relaxed and DFT didn't, at 300 K", "linear thermal expansion: PET-OMAD, quasi-harmonic to first order, on a structure that the potential relaxed and DFT didn't, at 300 K; a mean over directions"], "in_general": "The potential, not DFT, relaxes the crystal, whose phonons are calculated with it pulled and pushed. Grüneisen's relation gives the expansion, at the volume of 0 K. A potential's phonons can change erratically with strain. Which axis expands most is often wrong. The potential gives the forces and stresses. Our own scripts relax the crystal and take its compliance and force constants by finite differences, phonopy interpolates those, and the scripts sum over the modes.", "caveats": ["In our test PET-OMAD ranked the axes rightly for only 11 of 22 crystals. It leaves out electrons, spins, defects, melting and other changes of phase, and any anharmonicity beyond the modes' shift with strain.", "This first-order formula was chosen here over the full quasi-harmonic one because it matched measured expansions better, and this crystal may have been among those compared."]}, "caution": "Some of these results are doubtful; see the notes after them.", "structure": {"cell": {"a": 4.651, "c": 14.962}, "sites": [["Zn", "6b", 0, 0, 0], ["C", "6a", 0, 0, 0.25], ["O", "18e", 0.2763, 0, 0.25]], "relaxed_in": "r²SCAN", "starting_structure": "a measured one from the Crystallography Open Database"}, "values": {"mean_linear_thermal_expansion_at_300_K_by_a_learned_potential_in_10⁻⁶/K": 8.8, "mean_linear_thermal_expansion_from_300_to_1000_K_by_a_learned_potential_in_10⁻⁶/K": null, "mean_Grüneisen_parameter_at_300_K_by_a_learned_potential": 1.07, "thermal_pressure_coefficient_at_300_K_by_a_learned_potential_in_MPa/K": 3.01, "Reuss_bulk_modulus_at_300_K_by_a_learned_potential_in_GPa": "109.1 (and 123.9 at 0 K without vibrations)", "heat_capacity_at_constant_pressure_at_300_K_by_a_learned_potential_in_J/(K·mol_of_atoms)": 16.0, "thermal_expansion_along_a_at_300_K_by_a_learned_potential_in_10⁻⁶/K": 3.8, "thermal_expansion_along_b_at_300_K_by_a_learned_potential_in_10⁻⁶/K": 3.8, "thermal_expansion_along_c_at_300_K_by_a_learned_potential_in_10⁻⁶/K": 18.7}, "notes_on_the_results": {"notes": ["Thermal expansion, quasi-harmonic to first order, in the learned potential PET-OMAD, which learned PBEsol. The potential itself relaxed the crystal, to 9.33 Å³ per atom, and every value here is for that structure, which DFT didn't relax. The phonons are on a dense mesh, with the crystal pulled and pushed a little. The axes are those of its cell in R-3c, with a = 4.66 and c = 14.90 Å. The values along them are very unsure: the length of our pulls alone can part two equivalent directions by 10 × 10⁻⁶/K, as it did when hcp Zr was treated as orthorhombic. In our test PET-OMAD ranked the axes rightly for only 11 of 22 crystals. It leaves out electrons, spins, defects, melting and other changes of phase, and any anharmonicity beyond the modes' shift with strain.", "At 300 K the mean linear coefficient is 8.8 × 10⁻⁶/K: 3.8 across c and 18.7 along c. The mean coefficient is 4.1 at 100 K, 7.5 at 200 K, 9.4 at 400 K, 9.8 at 500 K and 10.3 at 700 K. By 1000 K its length along an axis has changed by over 1.7%, beyond which this first-order theory isn't trusted. At face value, and if the crystal stays solid, it gives an average of 10.1 from 300 to 1000 K, which isn't counted as a result. The modes and the stiffness are kept as at 0 K, so a real crystal's coefficient usually rises further when hot.", "At 300 K the coefficient is the mean Grüneisen parameter, 1.07, times the heat capacity, 2.80 J/(K cm³), over three times the bulk modulus, 114.4 GPa by Reuss's bound, all at the volume that zero-point motion gives at 0 K. The first two multiply to the thermal pressure coefficient, by which the pressure rises at fixed volume: 3.01 MPa/K.", "The lowest third of the modes, at 161 cm⁻¹ on average and with 55% of their kinetic energy on Zn, have a Grüneisen parameter of 0.97, and add 3.9 × 10⁻⁶/K to the mean coefficient. For the middle third (375 cm⁻¹, 87% on O) those are 1.43 and 4.7, and for the highest (1088 cm⁻¹, 54% on O) 0.22 and 0.2.", "If the cell were held, the thermal pressure would grow by 2.55 across c and 3.41 along c, in MPa/K. The compliances that turn that into strain, at the volume of 0 K, are S₁₁ + S₁₂ = 3.57, S₁₃ = −1.55 and S₃₃ = 7.79 per TPa.", "Zero-point motion changes the static crystal's volume by +0.83%, and warming to 300 K by a further +0.47%. That takes the bulk modulus from the static crystal's 123.9 GPa to 109.1. The heat capacity at 300 K is 15.9 J/(K·mol of atoms) at constant volume, and 16.0 at constant pressure."], "on_the_method": {"caveats": ["The phonons are on a dense mesh, with the crystal pulled and pushed a little. The axes are those of its cell in R-3c, with a = 4.66 and c = 14.90 Å. The values along them are very unsure: the length of our pulls alone can part two equivalent directions by 10 × 10⁻⁶/K, as it did when hcp Zr was treated as orthorhombic."]}}, "run_times": {"this_calculation": ["The learned potential PET-OMAD, relaxation (10 atoms): 14 s on 4 vCPUs (AMD EPYC).", "The learned potential PET-OMAD, relaxation, and quasi-harmonic phonons in supercells (10-atom unit cell): 67 s on 4 vCPUs (AMD EPYC).", "Together these used 5.4 vCPU-minutes."]}}